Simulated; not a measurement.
{"material": "amorphous SiO₂/largely crystalline HfO₂ with an oxide layer of 50% Ag and 50% Sr, at 10.9×10¹⁴ cations/cm²", "family": "thinner and thicker dipole layers between amorphous silica and largely crystalline hafnia", "design": {"dopant": "Ag", "codopant": "Sr", "share": 50, "cations": 12}, "added_cations_1e14_per_cm2": {"Ag": 5.44, "Sr": 5.44}, "method": "Learned potentials made this structure. NEP89 quenched the two films, and PET-MAD relaxed them, and then, with every mass set to 25 u, melted the middle of the stack at 5000 K, held it at 3200 K for 4.5 ps, cooled it to 1400 K in 9 ps and then to 100 K, and relaxed it. r²SCAN at 500 eV (PAW, Γ point, dipole correction) then relaxed it for up to 12 steps, towards 0.12 eV/Å. Atoms tagged 0 stayed where the potentials put them, and those tagged 2 moved as one body. The undoped stacks' and crystalline oxides' values were calculated beforehand in the DFT code, with the same PAW files. A threshold shift is the vacuum step of a blank, which is the same stack with a layer of HfO₂, less this stack's. The blank's layer has as many cations as this one. What HSE06 adds to the blank is taken from a blank with eight. No cell was tested for whether bonds still join the silica to the hafnia.", "check_against_measurements": "At this dose the method failed its check. With La, Al and Y, mean shifts from the blank were 0.37 V off, where predicting no shift gives 0.29, though the three came out in the measured order. From the stack with no layer, which wasn't the check's zero, they were 0.20 V off. The measured values were interpolated or scaled from other doses, and the other elements and quantities are unchecked at this one. No measured shift was compared for Ag. Measured with Sr alone, in other stacks: the most negative of five caps of unknown dose (Kirsch et al., Applied Physics Letters, 2008), whose shifts were 0.25 to 0.6 V in size (Sivasubramani et al., VLSI Symposium 2007).", "limits": "There is no silicon channel, gate metal or fixed charge, and the layer was put at the interface by hand. The potentials have no explicit long-range electrostatics. PET-MAD's energies favour large dipoles more than r²SCAN's do, so it probably exaggerates differences between layers. The slab's free faces can set its gap. The melt's height is fixed by an assumed volume for each oxide, which the added thickness mostly repeats.", "note": "This is one small glass. Its step scatters from glass to glass by 0.6 to 1.2 V, depending on the layer, so only the mean of many is a prediction. A state's shares are as the DFT code divides it among the atoms, and another division would give other shares.", "zero_of_the_shifts": "The blank only adds HfO₂ to HfO₂, which should shift nothing, yet its vacuum step lies 0.41 ± 0.05 V from that of the stack with no layer, for an unknown cause. So the zero of these shifts is unsure by about that much, and those from the blank were mostly more negative than the measured ones.", "threshold_shift_of_all_cells_V": {"mean": -1.502, "standard_error": 0.084, "cells": 121, "mean_from_the_stack_with_no_layer": -1.075}, "r2SCAN": {"vacuum_step_hafnia_less_silica_eV": 0.206, "slab_gap_eV": 2.3, "highest_filled_state_shares": {"O": 0.4, "Si": 0.02, "Hf": 0.01, "Ag": 0.56, "Sr": 0.0}, "lowest_empty_state_shares": {"O": 0.5, "Si": 0.05, "Hf": 0.06, "Ag": 0.33, "Sr": 0.07}, "threshold_shift_V": -1.275, "largest_force_left_eV_per_angstrom": 0.109, "dopants": {"Ag": {"effective_coordination_number": 3.05, "oxygen_bond_angstrom": 2.236, "share_of_its_oxygens_on_Si": 0.57, "share_of_its_oxygens_on_Hf": 0.43}, "Sr": {"effective_coordination_number": 5.44, "oxygen_bond_angstrom": 2.527, "share_of_its_oxygens_on_Si": 0.47, "share_of_its_oxygens_on_Hf": 0.57}}, "Si_O_Si_bridges": 43, "oxygens_on_one_Si": 10, "O_O_bonds": 0}, "HSE06_on_that_structure": {"vacuum_step_hafnia_less_silica_eV": 0.149, "slab_gap_eV": 3.387}, "structure_from_the_learned_potentials": {"cell_angstrom": [10.5, 10.5, 30.0], "elements": "O O Si O Si O Si O O O O Si O Si O O Si O O O O O O Si O O O O Si O O O Si Si Si O O Si O O Si O Si O O Si Si O O Si O Si Si O Si Si O O O O O O O O O O O Si O O Si Si O O Hf Hf O O O Hf Hf O O O O Hf Hf O Hf O Hf Hf O O O O O O O Hf Hf O O O O O O O O O Hf Hf O O O Hf Hf O O Hf O Hf O O O O Hf O Hf Hf O Hf Hf O O O O O Hf O Hf O O O O Ag Ag O Sr Ag O Sr O O Sr Sr Ag O Sr O Ag O O Ag Sr", "tags": "000011001110110101010000001100001000010110110011101011110100011001001010111221221112122122212111212211112111122112121222212221112221122212121221111111111111111111111", "positions_angstrom": [[2.664, 7.051, 7.575], [5.564, 3.476, 8.047], [6.219, 0.589, 7.077], [2.446, 10.055, 8.987], [5.579, 2.578, 11.499], [8.208, 10.108, 10.303], [6.163, 3.412, 6.546], [1.375, 8.033, 5.543], [5.901, 9.423, 12.685], [6.766, 6.412, 10.183], [0.108, 6.874, 20.996], [8.824, 4.387, 7.364], [2.674, 5.71, 14.582], [3.429, 7.059, 14.19], [7.292, 1.156, 8.189], [0.302, 5.497, 11.54], [5.41, 6.345, 6.053], [3.98, 7.126, 9.946], [6.736, 7.254, 5.744], [0.207, 10.155, 10.198], [0.376, 8.959, 7.794], [8.032, 5.595, 8.044], [9.531, 3.603, 8.605], [0.558, 3.048, 8.627], [3.46, 4.846, 8.625], [6.916, 9.828, 6.342], [4.813, 1.279, 12.11], [5.712, 10.373, 10.137], [0.179, 8.973, 6.196], [4.008, 6.889, 5.359], [3.392, 2.081, 8.647], [5.607, 4.732, 5.729], [0.783, 3.903, 11.707], [7.649, 8.38, 6.534], [3.836, 6.4, 8.502], [9.908, 4.815, 6.224], [5.872, 1.86, 6.08], [9.519, 9.849, 11.241], [5.21, 6.528, 7.651], [1.625, 8.024, 10.291], [9.79, 1.725, 13.348], [7.77, 8.082, 8.145], [3.087, 7.941, 11.042], [9.32, 6.798, 9.908], [9.162, 8.438, 5.897], [3.307, 0.58, 8.024], [7.87, 6.804, 9.126], [9.363, 0.436, 12.412], [9.942, 3.074, 12.337], [0.934, 4.253, 6.118], [2.065, 3.658, 12.564], [4.21, 3.451, 8.911], [7.095, 0.64, 9.772], [2.793, 8.371, 14.91], [1.11, 9.22, 9.247], [5.014, 10.207, 11.609], [0.987, 2.714, 5.497], [4.648, 3.388, 10.459], [1.383, 4.032, 7.648], [1.86, 5.415, 5.485], [4.829, 0.07, 7.773], [0.958, 3.23, 10.179], [6.955, 2.029, 10.677], [2.594, 0.757, 6.57], [7.766, 3.491, 6.565], [3.386, 7.196, 12.487], [0.278, 0.039, 5.689], [2.464, 6.873, 5.955], [3.604, 9.455, 11.346], [0.528, 1.597, 7.878], [9.655, 6.732, 11.524], [1.073, 1.298, 6.348], [9.374, 2.603, 18.537], [5.79, 5.083, 18.885], [5.589, 5.908, 16.934], [2.459, 8.688, 24.221], [0.989, 8.691, 22.827], [0.669, 1.357, 14.035], [8.96, 8.699, 22.62], [2.461, 1.686, 24.22], [4.821, 2.298, 16.993], [6.634, 2.525, 18.101], [0.12, 0.794, 16.97], [1.313, 10.439, 24.641], [6.685, 7.667, 17.28], [2.46, 5.184, 24.218], [10.377, 3.437, 23.105], [5.006, 3.336, 21.023], [7.714, 5.189, 24.205], [3.758, 6.937, 24.59], [5.123, 6.938, 23.115], [8.586, 7.015, 17.642], [3.757, 10.437, 24.596], [1.743, 1.404, 19.442], [5.158, 0.133, 20.947], [7.618, 5.229, 16.992], [8.96, 1.688, 22.623], [9.232, 5.564, 19.038], [0.992, 5.187, 22.822], [5.121, 10.438, 23.117], [6.094, 1.826, 20.118], [7.655, 3.153, 20.507], [3.897, 6.813, 17.626], [3.988, 9.413, 18.666], [3.706, 8.692, 22.634], [2.797, 2.306, 16.709], [5.672, 0.818, 16.07], [7.688, 0.594, 19.869], [10.477, 3.452, 20.921], [6.235, 8.689, 22.821], [5.124, 3.437, 23.114], [7.864, 4.056, 18.701], [10.206, 10.484, 20.922], [6.238, 1.686, 22.828], [5.183, 4.091, 16.127], [10.379, 6.938, 23.103], [0.174, 8.631, 20.139], [9.01, 6.941, 24.573], [6.567, 10.436, 24.639], [7.712, 8.69, 24.206], [8.963, 5.19, 22.62], [4.481, 5.157, 20.475], [1.313, 3.438, 24.641], [9.009, 10.441, 24.583], [3.709, 1.685, 22.634], [2.641, 5.618, 19.977], [3.142, 7.692, 19.335], [1.05, 4.282, 18.195], [7.715, 1.687, 24.21], [10.375, 10.441, 23.108], [3.758, 3.434, 24.59], [9.274, 1.744, 20.472], [1.105, 2.247, 17.834], [6.238, 5.189, 22.82], [6.568, 3.442, 24.636], [1.316, 6.936, 24.636], [4.881, 7.083, 20.77], [9.008, 3.44, 24.576], [0.556, 5.102, 19.972], [3.709, 5.184, 22.634], [3.309, 0.28, 20.003], [0.991, 1.689, 22.825], [6.569, 6.94, 24.634], [8.964, 8.421, 19.069], [9.759, 8.358, 11.891], [2.228, 2.892, 14.663], [1.672, 10.065, 14.356], [8.474, 6.134, 12.409], [1.544, 6.136, 16.599], [6.846, 0.543, 13.882], [1.25, 7.588, 18.655], [6.865, 8.811, 20.367], [8.558, 1.932, 14.418], [6.145, 3.698, 12.501], [8.238, 1.058, 16.858], [6.269, 7.023, 12.466], [4.091, 4.383, 13.306], [4.434, 1.638, 18.898], [4.732, 9.081, 16.314], [2.164, 9.178, 20.427], [6.866, 3.442, 14.738], [4.996, 6.945, 14.79], [9.908, 7.31, 16.295], [0.022, 9.292, 16.518], [8.097, 4.253, 10.881]]}, "structure_after_r2SCAN": {"cell_angstrom": [10.5, 10.5, 30.0], "elements": "O O Si O Si O Si O O O O Si O Si O O Si O O O O O O Si O O O O Si O O O Si Si Si O O Si O O Si O Si O O Si Si O O Si O Si Si O Si Si O O O O O O O O O O O Si O O Si Si O O Hf Hf O O O Hf Hf O O O O Hf Hf O Hf O Hf Hf O O O O O O O Hf Hf O O O O O O O O O Hf Hf O O O Hf Hf O O Hf O Hf O O O O Hf O Hf Hf O Hf Hf O O O O O Hf O Hf O O O O Ag Ag O Sr Ag O Sr O O Sr Sr Ag O Sr O Ag O O Ag Sr", "tags": "000011001110110101010000001100001000010110110011101011110100011001001010111221221112122122212111212211112111122112121222212221112221122212121221111111111111111111111", "positions_angstrom": [[2.664, 7.051, 7.575], [5.564, 3.476, 8.047], [6.219, 0.589, 7.077], [2.446, 10.055, 8.987], [5.591, 2.599, 11.498], [8.19, 10.081, 10.258], [6.163, 3.412, 6.546], [1.375, 8.033, 5.543], [5.86, 9.49, 12.694], [6.776, 6.412, 10.183], [-0.05, 7.24, 20.552], [8.824, 4.387, 7.364], [2.678, 5.779, 14.431], [3.413, 7.114, 14.002], [7.292, 1.156, 8.189], [0.348, 5.56, 11.485], [5.41, 6.345, 6.053], [4.008, 7.219, 9.871], [6.736, 7.254, 5.744], [0.2, 10.181, 10.175], [0.376, 8.959, 7.794], [8.032, 5.595, 8.044], [9.531, 3.603, 8.605], [0.558, 3.048, 8.627], [3.46, 4.846, 8.625], [6.916, 9.828, 6.342], [4.77, 1.323, 12.079], [5.696, 10.378, 10.135], [0.179, 8.973, 6.196], [4.008, 6.889, 5.359], [3.392, 2.081, 8.647], [5.607, 4.732, 5.729], [0.834, 3.97, 11.646], [7.649, 8.38, 6.534], [3.836, 6.4, 8.502], [9.908, 4.815, 6.224], [5.872, 1.86, 6.08], [9.502, 9.878, 11.206], [5.21, 6.528, 7.651], [1.613, 8.035, 10.258], [9.809, 1.794, 13.241], [7.77, 8.082, 8.145], [3.094, 7.994, 10.964], [9.32, 6.829, 9.896], [9.162, 8.438, 5.897], [3.307, 0.58, 8.024], [7.873, 6.806, 9.122], [9.313, 0.52, 12.314], [9.986, 3.157, 12.262], [0.934, 4.253, 6.118], [2.164, 3.76, 12.429], [4.21, 3.451, 8.911], [7.082, 0.638, 9.77], [2.748, 8.441, 14.647], [1.1, 9.237, 9.237], [4.981, 10.254, 11.604], [0.987, 2.714, 5.497], [4.682, 3.419, 10.449], [1.383, 4.032, 7.648], [1.86, 5.415, 5.485], [4.829, 0.07, 7.773], [0.996, 3.244, 10.148], [6.952, 2.024, 10.665], [2.594, 0.757, 6.57], [7.766, 3.491, 6.565], [3.415, 7.184, 12.334], [0.278, 0.039, 5.689], [2.464, 6.873, 5.955], [3.569, 9.507, 11.326], [0.528, 1.597, 7.878], [9.68, 6.761, 11.506], [1.073, 1.298, 6.348], [9.269, 2.929, 18.126], [5.766, 5.42, 18.524], [5.483, 6.201, 16.569], [2.318, 9.047, 23.777], [0.848, 9.05, 22.384], [0.721, 1.39, 13.817], [8.818, 9.058, 22.176], [2.32, 2.045, 23.776], [4.746, 2.567, 16.62], [6.522, 2.851, 17.727], [0.026, 0.992, 16.762], [1.172, 10.798, 24.198], [6.594, 7.974, 16.862], [2.319, 5.543, 23.774], [10.236, 3.796, 22.661], [4.893, 3.699, 20.589], [7.573, 5.548, 23.761], [3.617, 7.296, 24.147], [4.982, 7.297, 22.671], [8.489, 7.335, 17.189], [3.616, 10.796, 24.152], [1.641, 1.805, 19.124], [5.057, 0.46, 20.529], [7.526, 5.518, 16.523], [8.819, 2.047, 22.179], [9.122, 5.911, 18.59], [0.851, 5.546, 22.378], [4.98, 10.797, 22.674], [5.992, 2.171, 19.742], [7.561, 3.492, 20.099], [3.821, 7.126, 17.286], [3.871, 9.767, 18.254], [3.565, 9.051, 22.191], [2.711, 2.492, 16.441], [5.608, 1.068, 15.743], [7.588, 0.935, 19.421], [10.355, 3.816, 20.491], [6.094, 9.048, 22.378], [4.983, 3.796, 22.671], [7.762, 4.383, 18.298], [10.076, 10.822, 20.482], [6.096, 2.045, 22.384], [5.102, 4.36, 15.795], [10.238, 7.297, 22.66], [0.057, 8.986, 19.681], [8.869, 7.3, 24.129], [6.426, 10.795, 24.196], [7.571, 9.048, 23.763], [8.822, 5.549, 22.176], [4.37, 5.514, 20.052], [1.172, 3.797, 24.198], [8.868, 10.8, 24.139], [3.568, 2.044, 22.19], [2.521, 5.96, 19.569], [3.039, 8.053, 18.951], [0.925, 4.597, 17.804], [7.574, 2.046, 23.767], [10.234, 10.8, 22.664], [3.616, 3.793, 24.147], [9.182, 2.099, 20.064], [0.972, 2.546, 17.49], [6.096, 5.548, 22.377], [6.427, 3.801, 24.192], [1.175, 7.294, 24.192], [4.754, 7.45, 20.328], [8.867, 3.799, 24.132], [0.449, 5.466, 19.562], [3.568, 5.543, 22.191], [3.201, 0.64, 19.61], [0.85, 2.048, 22.382], [6.428, 7.299, 24.191], [8.856, 8.795, 18.57], [9.752, 8.396, 11.867], [2.257, 2.958, 14.425], [1.706, 10.117, 14.032], [8.519, 6.146, 12.408], [1.395, 6.444, 16.259], [6.867, 0.718, 13.785], [1.136, 7.904, 18.243], [6.797, 9.144, 19.978], [8.611, 2.063, 14.308], [6.214, 3.667, 12.511], [8.122, 1.148, 16.782], [6.343, 7.122, 12.444], [4.24, 4.424, 13.364], [4.336, 1.982, 18.534], [4.659, 9.357, 15.956], [2.029, 9.542, 19.983], [7.29, 3.888, 14.754], [4.979, 7.069, 14.579], [9.768, 7.577, 15.794], [-0.088, 9.555, 16.077], [8.099, 4.263, 10.906]]}, "run_times": ["melt and quench of 2 cells with the learned potential PET-MAD, 64 runs (165 atoms): 2,866 to 7,043 s each on 4 vCPUs (AMD EPYC, Intel Xeon).", "r²SCAN relaxation, 124 runs (165 atoms): 115 to 1,288 s each on 16 vCPUs (AMD EPYC, Intel Xeon).", "HSE06 single point, 4 runs (165 atoms): 513 to 999 s each on 16 vCPUs (AMD EPYC, Intel Xeon)."]}